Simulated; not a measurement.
{"formula": "Ti4MoRu3", "space_group": "P4/mmm", "property": "Bader charges", "method": {"name": "r²SCAN, with Bader's analysis of the density", "program": "our DFT code", "known_error": "In our tests on over 100 crystals, our DFT code's and VASP's mean charges of an element differed by 0.01 e in the median, and by about 0.3 e at most, in perchlorates, where our DFT code's match a calculation with all the electrons."}, "notes": ["Sites are numbered by element in the order of the structure's list, and are given only where an element's atoms differ by 0.05 e or more.", "A Bader charge is not an oxidation state: in a salt it's usually smaller, and in an alloy it also counts how the atoms share the space.", "Our own script averages the atoms' charges, and gives any maximum of the density on a bond between two like atoms of a non-metal or metalloid to those atoms.", "Electrons between the atoms, as in an electride, count as an atom's unless the density has a maximum there."], "values": {"mean_charges_e": {"Ti": 1.35, "Mo": -1.03, "Ru": -1.46}, "charges_of_unlike_sites_e": {"Ti1": 1.26, "Ti2": 1.45}, "mean_basin_volumes_Å3": {"Ti": 9.4, "Mo": 20.1, "Ru": 20.0}}, "structure": {"cell": {"a": 3.076, "c": 12.458}, "sites": [["Ti", "2g", 0, 0, 0.1295], ["Ti", "2g", 0, 0, 0.3763], ["Mo", "1c", 0.5, 0.5, 0], ["Ru", "1d", 0.5, 0.5, 0.5], ["Ru", "2h", 0.5, 0.5, 0.255]], "relaxed_in": "r²SCAN", "starting_structure": "a calculated one from the Alexandria database"}, "ground_state": {"method": "r²SCAN", "program": "our DFT code", "energy_above_hull_meV_per_atom": 32, "magnetic_order": "none"}, "run_times": {"this_property": ["Our DFT code, r²SCAN single point with Bader charges (8 atoms, 768 k-points): 22 s on 4 vCPUs (AMD EPYC)."]}}